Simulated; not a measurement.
{"what": "the Zr 3d and O 1s XPS lines at a defect", "defect": "a vacancy of O", "place": "5.7 Å into the amorphous ZrO₂ from interface 1, amorphous ZrO₂ under amorphous Al₂O₃", "stack": "amorphous ZrO₂ on amorphous Al₂O₃", "model": "The clean cell has 250 atoms and is 11.0 × 11.0 Å in the plane. It repeats 12 Å of amorphous ZrO₂ and 11 Å of amorphous Al₂O₃, with no vacuum. The periodic stack has 12 Å of amorphous ZrO₂ and 11 Å of amorphous Al₂O₃, with two abrupt interfaces and no hydrogen. Both glasses were melted and quenched together, with walls to keep their cations from mixing, on the learned potential NEP89, and then annealed on the learned potential PET-MAD, while a restraint kept the layers from polarising along the normal. This one was chosen from 8 that r²SCAN relaxed, by their energies, gaps, built-in fields and odd coordinations. It was made with Hf, of which Zr then replaced all. r²SCAN aged it by keeping whichever of 294 local disturbances lowered it, and relaxed its atoms and its period at a fixed area. The glass rearranged a little on that replacement, with atoms moving by up to 1.3 Å. It is one model of many possible local structures.", "method": "XPS binding energies by ΔSCF in VASP 6.6.1, with plane waves to 420 eV and PAW potentials, in the screened hybrid HSE06, the meta-GGA r²SCAN and the GGA PBEsol, each self-consistent. A binding energy is the total energy with one core electron taken from one atom, less the ground state's, with the atoms held. The valence electrons relax about the hole. The hole is spherical and has no spin, and the other core electrons are frozen, so there are no multiplets, spin–orbit splittings, satellites or widths. The structures were relaxed beforehand in our DFT code's HSE06. The runs have the one k-point (¼, ¼, ¼). The electron leaves the cell, and the hole's periodic images are removed by this study's own solution of Komsa and Pasquarello's model, with the layers' calculated optical permittivities. That leaves a lone hole at its nearest interface, with the thick layer on each side going on for ever, and with any layer of under 8.5 Å between them as it is. No layer has free carriers. The defect has the lowest form that a search found near its site, from starts that were built by rule or proposed by learned potentials. It's named as it was built, and its bonds show what it became. Only a few of the added and near atoms have a hole. Most near ones were picked for a bond to an added atom or for the largest change of their potential in our DFT code, so they aren't typical. Each charge has the spin that a search for lower electronic states found in our DFT code, and keeps it with the hole. Of the charges that stayed at the defect, those given are up to three that HSE06 has lowest as the Fermi level crosses the gap of amorphous ZrO₂, with the one at its top, and the neutral one of a bare O vacancy. None under −4 was tried, and those over +4 only for some impurities and added protons. The defect's own images are removed by that model too, with static permittivities, and its cell is lined up with the clean stack at the far atoms. The PAW files are Al_GW, O and Zr_sv. VASP's warning from BRMIX comes once, as a charged cell's run starts from neutral atoms' densities, and is harmless there. Where mixing didn't settle, a run went on by direct minimisation, and any error from FEXCP is that first try's.", "known_errors": "Against measurements, this study's HSE06 values (r²SCAN's at metals) were off on average by 0.32 eV (28.4%) in 55 shifts of atoms at interfaces or defects (with the right sign in 50 of the 51 of 0.3 eV or more), 0.33 eV (12.1%) in 16 shifts between layers (with the right sign in 16 of the 16 of 0.3 eV or more) and 0.42 eV (42% of a typical shift of 1 eV) in 38 lines counted from another element's or from a metal's Fermi level. Our marks are 25% with nine right signs in ten for each of the first two groups, and 0.5 eV for the third. By those, the first misses. Without GeO₂'s values, whose miss led us to change Ge's PAW file, the first group was 0.29 eV (26.6%) off, and the first misses. 49 more measured values have no calculated one. A measured peak's assignment to a bonding is itself often inferred, and some were measured on another shell, as Ga's and Ge's 3d. Of the shifts in the first two groups, O's 12 were 0.50 eV (32.1%) off. As a test of the frozen core, HSE06's shifts between gas molecules were set against all-electron ΔSCF in PySCF: Zr 3d was, in one shift, 0.09 eV (4%) too large; O 1s was, on average over 15 shifts, 0.02 eV (1%) off. In r²SCAN, a cell of twice the area moved six shifts in three clean stacks by up to 0.04 eV (4% of a shift of 1 eV), and a 4 × 4 mesh of k-points by up to 0.01. A shift between two layers includes this model's interface dipole. Its error can only be judged from the band offsets, which have the functional's own error too. Over this study's defects the size checks average 0.02, 0.03 and 0.07 eV at charges 0, ±1 and ±2 (about 9, 3 and 6% of the initial-state changes), though far-reaching forms have none. At ±3 and ±4, where few have one, the correction for the defect's images averages 0.4 eV (25%). No higher charge has one, so those are the least sure. ", "notes": ["With the defect in charge +2, 6 bonds beyond the defect's own atoms have formed or broken, so the changes include a rearrangement of the stack.", "With the defect in charge +1, 5 bonds beyond the defect's own atoms have formed or broken, so the changes include a rearrangement of the stack.", "An unpaired electron splits the lines of the atoms that it lies on, and the values are of the mean."], "conventions": "A shift is positive where the binding energy is higher, and counts from a layer's mean line in the clean stack: Zr 3d and O 1s from that of the amorphous ZrO₂. A mean line is that of the layer's regular inner atoms, with their mean initial state and the mean screening of up to three of them. A shift's initial-state part is that of the core's Kohn–Sham level in the ground state, and its final-state part is the rest, which comes from how the hole is screened. Each binding energy is calculated as a difference from the same line in a gas, and put on an absolute scale by the measured O 1s at 539.9 eV in H₂O (as given in Huang, J. Chem. Theory Comput., 20, 7990, 2024). A shift uses no measured value. The valence edge of amorphous ZrO₂ is its bulk's, at the layer's middle in the clean stack, in each functional's own bands, and a crystal's includes spin–orbit coupling. Its distance from this cell's last filled level is our DFT code's, with r²SCAN's for PBEsol. A measurement from the Fermi level is higher by that level's height over the edge. An IAO charge is an atom's charge in our DFT code's intrinsic atomic orbitals, in HSE06, without the hole. Atoms keep their numbers in the clean stack. A depth counts from the plane that divides two layers, which an interface's own atoms can lie on either side of. Interface 1 is amorphous ZrO₂ under amorphous Al₂O₃. Interface 2 is amorphous ZrO₂ over amorphous Al₂O₃. Added atoms follow the last. A change is an atom's binding energy with the defect, less its own in the clean stack. Places in Å count from the defect's centre, with z across the layers.", "mean_lines_of_the_clean_stack": [{"line": "Zr 3d", "layer": "amorphous ZrO₂", "inner_atoms": 21, "of_which_a_hole_counts_in_the_mean": 3, "shift_eV": "the zero", "Zr 3d binding energy from the valence edge of amorphous ZrO₂, less that of gaseous ZrF₄ from the vacuum, eV": {"HSE06": -11.94, "r²SCAN": -11.14, "PBEsol": -10.84}, "standard_deviation_of_their_initial_state_shifts_in_PBEsol_eV": 0.17, "slope_of_the_layer's_initial_state_shifts_along_z_in_PBEsol_eV_per_nm": -0.05, "part of the line that is screening by the other layers, in the continuum model, eV": 0.04}, {"line": "O 1s", "layer": "amorphous ZrO₂", "inner_atoms": 39, "of_which_a_hole_counts_in_the_mean": 3, "shift_eV": "the zero", "O 1s binding energy from the valence edge of amorphous ZrO₂, eV": {"HSE06": 527.23, "r²SCAN": 527.95, "PBEsol": 528.38}, "standard_deviation_of_their_initial_state_shifts_in_PBEsol_eV": 0.19, "slope_of_the_layer's_initial_state_shifts_along_z_in_PBEsol_eV_per_nm": -0.05, "part of the line that is screening by the other layers, in the continuum model, eV": 0.04}, {"line": "O 1s", "layer": "amorphous Al₂O₃", "inner_atoms": 39, "of_which_a_hole_counts_in_the_mean": 3, "shift_eV": {"HSE06": 0.86, "r²SCAN": 0.94, "PBEsol": 0.85}, "O 1s binding energy from the valence edge of amorphous ZrO₂, eV": {"HSE06": 528.09, "r²SCAN": 528.88, "PBEsol": 529.23}, "standard_deviation_of_their_initial_state_shifts_in_PBEsol_eV": 0.44, "slope_of_the_layer's_initial_state_shifts_along_z_in_PBEsol_eV_per_nm": -0.32, "part of the line that is screening by the other layers, in the continuum model, eV": -0.08}], "the_same_atoms_in_the_clean_stack": [{"atom": "Zr40", "place": "4.4 Å into the amorphous ZrO₂ from interface 1", "bonds_angstrom": {"O90": 2.026, "O104": 2.058, "O179": 2.14, "O47": 2.147, "O89": 2.208, "O226": 2.307, "O50": 2.73}, "iao_charge": 1.64, "Zr 3d shift, eV": {"HSE06": 0.35, "r²SCAN": 0.34, "PBEsol": 0.31}, "parts_of_PBEsol's_shift_eV": {"initial_state": 0.35, "final_state": -0.04}}, {"atom": "O114", "place": "5.2 Å into the amorphous ZrO₂ from interface 2", "bonds_angstrom": {"Zr21": 2.142, "Zr1": 2.205, "Zr4": 2.392, "Zr7": 2.638}, "iao_charge": -0.87, "O 1s shift, eV": {"HSE06": -0.08, "r²SCAN": -0.09, "PBEsol": -0.09}, "parts_of_PBEsol's_shift_eV": {"initial_state": 0.1, "final_state": -0.19}}, {"atom": "O213", "place": "4.1 Å into the amorphous ZrO₂ from interface 1", "bonds_angstrom": {"Zr8": 1.998, "Zr14": 2.116, "Zr6": 2.139}, "bond_angles_degrees": [95, 100, 138], "iao_charge": -0.76, "O 1s shift, eV": {"HSE06": -0.29, "r²SCAN": -0.28, "PBEsol": -0.26}, "parts_of_PBEsol's_shift_eV": {"initial_state": -0.32, "final_state": 0.06}}, {"atom": "O89", "place": "5.9 Å into the amorphous ZrO₂ from interface 1", "bonds_angstrom": {"Zr28": 2.094, "Zr36": 2.099, "Zr40": 2.208, "Zr31": 2.258}, "iao_charge": -0.76, "O 1s shift, eV": {"HSE06": 0.47, "r²SCAN": 0.43, "PBEsol": 0.46}, "parts_of_PBEsol's_shift_eV": {"initial_state": 0.37, "final_state": 0.09}}], "with_the_defect": [{"charge": "+2", "net_spin_moment_mu_B": 0, "Fermi levels at which our DFT code's HSE06 has it lowest of the charges that stayed at the defect, in eV over the valence edge of amorphous ZrO₂ where that layer comes nearest, in a gap of 5.06 eV": [0.0, 4.21], "place": "5.6 Å into the amorphous ZrO₂ from interface 1", "new_bonds_angstrom": {"Zr6–O114": 2.36, "Zr36–O52": 2.16}, "broken_bonds_angstrom": {"Zr7–O52": 3.48, "Zr7–O114": 3.38, "Zr36–O89": 3.55, "Zr36–O184": 3.13, "O86–Al161": 2.56}, "atoms_with_a_hole": [{"atom": "Zr40", "which": "2.5 Å from the defect's centre", "place": "4.1 Å into the amorphous ZrO₂ from interface 1", "bonds_angstrom": {"O89": 2.037, "O47": 2.047, "O104": 2.048, "O179": 2.096, "O50": 2.218, "O226": 2.305}, "iao_charge": 1.63, "Zr 3d shift, eV": {"HSE06": 0.54, "r²SCAN": 0.5, "PBEsol": 0.45}, "parts_of_PBEsol's_shift_eV": {"initial_state": 0.43, "final_state": 0.02}, "change_eV": {"HSE06": 0.19, "r²SCAN": 0.16, "PBEsol": 0.14}, "parts_of_PBEsol's_change_eV": {"initial_state": 0.09, "final_state": 0.05}}, {"atom": "O114", "which": "4.5 Å from the defect's centre", "place": "5.4 Å into the amorphous ZrO₂ from interface 2", "bonds_angstrom": {"Zr1": 2.186, "Zr4": 2.247, "Zr21": 2.252, "Zr6": 2.36}, "iao_charge": -0.84, "O 1s shift, eV": {"HSE06": 0.23, "r²SCAN": 0.19, "PBEsol": 0.19}, "parts_of_PBEsol's_shift_eV": {"initial_state": 0.33, "final_state": -0.14}, "change_eV": {"HSE06": 0.32, "r²SCAN": 0.28, "PBEsol": 0.28}, "parts_of_PBEsol's_change_eV": {"initial_state": 0.23, "final_state": 0.05}}, {"atom": "O213", "which": "2.8 Å from the defect's centre", "place": "4.3 Å into the amorphous ZrO₂ from interface 1", "bonds_angstrom": {"Zr8": 2.025, "Zr6": 2.117, "Zr14": 2.15}, "bond_angles_degrees": [92, 103, 138], "iao_charge": -0.77, "O 1s shift, eV": {"HSE06": 0.15, "r²SCAN": 0.13, "PBEsol": 0.11}, "parts_of_PBEsol's_shift_eV": {"initial_state": 0.08, "final_state": 0.03}, "change_eV": {"HSE06": 0.44, "r²SCAN": 0.42, "PBEsol": 0.37}, "parts_of_PBEsol's_change_eV": {"initial_state": 0.39, "final_state": -0.02}}, {"atom": "O89", "which": "1.7 Å from the defect's centre", "place": "5.6 Å into the amorphous ZrO₂ from interface 1", "bonds_angstrom": {"Zr40": 2.037, "Zr28": 2.141, "Zr31": 2.3}, "bond_angles_degrees": [98, 103, 158], "iao_charge": -0.83, "O 1s shift, eV": {"HSE06": 0.26, "r²SCAN": 0.26, "PBEsol": 0.21}, "parts_of_PBEsol's_shift_eV": {"initial_state": 0.32, "final_state": -0.11}, "change_eV": {"HSE06": -0.21, "r²SCAN": -0.17, "PBEsol": -0.25}, "parts_of_PBEsol's_change_eV": {"initial_state": -0.05, "final_state": -0.2}}], "near_atoms_angstrom": {"O89": [-1.72, -0.15, 0.04], "Zr40": [-1.61, 1.21, 1.55], "O57": [0.31, -1.88, -1.7], "Zr6": [2.0, -1.59, -0.5], "Zr28": [-1.53, -0.93, -1.95], "O213": [2.28, -0.68, 1.39], "O77": [0.63, -2.59, 0.8], "O111": [-0.44, 2.39, -1.39], "O226": [-0.07, 0.21, 2.94], "O79": [-0.13, 0.14, -3.13], "Zr8": [0.94, -1.62, 2.57], "O104": [-0.5, 2.93, 1.52], "O56": [2.3, 2.44, 0.18], "O194": [3.45, 0.07, -0.74], "O58": [-2.48, -2.46, -0.9], "Zr26": [0.61, 3.56, -0.24], "O179": [-2.87, -0.31, 2.26], "O114": [2.11, -3.89, -1.03]}, "PBEsol's initial-state changes of the near atoms' lines, with no hole, eV": {"O89 1s": -0.05, "Zr40 3d": 0.09, "O57 1s": 0.33, "Zr6 3d": 0.21, "Zr28 3d": 0.17, "O213 1s": 0.39, "O77 1s": 0.19, "O111 1s": 0.17, "O226 1s": 0.25, "O79 1s": 0.09, "Zr8 3d": 0.26, "O104 1s": 0.3, "O56 1s": 0.16, "O194 1s": 0.13, "O58 1s": 0.08, "Zr26 3d": 0.12, "O179 1s": 0.11}}, {"charge": "+1", "net_spin_moment_mu_B": 1, "hirshfeld_spins_in_dft's_HSE06": {"Zr40": 0.54}, "Fermi levels at which our DFT code's HSE06 has it lowest of the charges that stayed at the defect, in eV over the valence edge of amorphous ZrO₂ where that layer comes nearest, in a gap of 5.06 eV": [4.23, 4.45], "place": "5.6 Å into the amorphous ZrO₂ from interface 1", "new_bonds_angstrom": {"Zr6–O114": 2.44, "Zr9–O237": 2.28}, "broken_bonds_angstrom": {"Zr7–O52": 3.14, "Zr7–O114": 3.31, "Zr36–O237": 3.28, "O86–Al161": 2.73}, "atoms_with_a_hole": [{"atom": "Zr40", "which": "2.5 Å from the defect's centre", "place": "4.1 Å into the amorphous ZrO₂ from interface 1", "bonds_angstrom": {"O104": 2.028, "O179": 2.105, "O47": 2.15, "O50": 2.211, "O89": 2.302, "O226": 2.312}, "iao_charge": 1.32, "Zr 3d shift, eV": {"HSE06": -1.08, "r²SCAN": -0.82, "PBEsol": -0.57}, "parts_of_PBEsol's_shift_eV": {"initial_state": 0.09, "final_state": -0.66}, "change_eV": {"HSE06": -1.43, "r²SCAN": -1.16, "PBEsol": -0.89}, "parts_of_PBEsol's_change_eV": {"initial_state": -0.26, "final_state": -0.63}}, {"atom": "O114", "which": "4.6 Å from the defect's centre", "place": "5.4 Å into the amorphous ZrO₂ from interface 2", "bonds_angstrom": {"Zr1": 2.181, "Zr21": 2.235, "Zr4": 2.266, "Zr6": 2.435}, "iao_charge": -0.85, "O 1s shift, eV": {"HSE06": 0.05, "r²SCAN": 0.0, "PBEsol": 0.0}, "parts_of_PBEsol's_shift_eV": {"initial_state": 0.2, "final_state": -0.2}, "change_eV": {"HSE06": 0.13, "r²SCAN": 0.09, "PBEsol": 0.09}, "parts_of_PBEsol's_change_eV": {"initial_state": 0.1, "final_state": -0.01}}, {"atom": "O213", "which": "2.7 Å from the defect's centre", "place": "4.3 Å into the amorphous ZrO₂ from interface 1", "bonds_angstrom": {"Zr8": 2.023, "Zr6": 2.114, "Zr14": 2.12}, "bond_angles_degrees": [93, 102, 139], "iao_charge": -0.76, "O 1s shift, eV": {"HSE06": -0.12, "r²SCAN": -0.14, "PBEsol": -0.15}, "parts_of_PBEsol's_shift_eV": {"initial_state": -0.11, "final_state": -0.04}, "change_eV": {"HSE06": 0.17, "r²SCAN": 0.15, "PBEsol": 0.12}, "parts_of_PBEsol's_change_eV": {"initial_state": 0.21, "final_state": -0.09}}, {"atom": "O89", "which": "2.2 Å from the defect's centre", "place": "5.9 Å into the amorphous ZrO₂ from interface 1", "bonds_angstrom": {"Zr28": 2.109, "Zr36": 2.12, "Zr40": 2.302, "Zr31": 2.363}, "iao_charge": -0.81, "O 1s shift, eV": {"HSE06": 0.57, "r²SCAN": 0.54, "PBEsol": 0.58}, "parts_of_PBEsol's_shift_eV": {"initial_state": 0.64, "final_state": -0.06}, "change_eV": {"HSE06": 0.1, "r²SCAN": 0.11, "PBEsol": 0.11}, "parts_of_PBEsol's_change_eV": {"initial_state": 0.27, "final_state": -0.16}}], "near_atoms_angstrom": {"O89": [-2.22, 0.01, -0.27], "Zr40": [-1.48, 1.16, 1.58], "Zr6": [2.0, -1.58, -0.5], "O57": [0.31, -1.92, -1.71], "Zr28": [-1.52, -1.05, -1.95], "O213": [2.28, -0.64, 1.37], "O77": [0.69, -2.62, 0.78], "O111": [-0.58, 2.46, -1.42], "O226": [0.0, 0.16, 3.06], "O79": [-0.2, 0.17, -3.1], "Zr8": [0.96, -1.63, 2.54], "O104": [-0.46, 2.91, 1.5], "O56": [2.3, 2.39, 0.13], "O179": [-2.68, -0.46, 2.19], "O194": [3.43, 0.06, -0.82], "Zr26": [0.64, 3.54, -0.29], "O58": [-2.44, -2.52, -0.85], "O114": [2.16, -3.94, -1.06]}, "PBEsol's initial-state changes of the near atoms' lines, with no hole, eV": {"O89 1s": 0.27, "Zr40 3d": -0.26, "Zr6 3d": -0.04, "O57 1s": 0.27, "Zr28 3d": 0.09, "O213 1s": 0.21, "O77 1s": -0.02, "O111 1s": 0.16, "O226 1s": 0.16, "O79 1s": 0.05, "Zr8 3d": -0.02, "O104 1s": 0.24, "O56 1s": 0.05, "O179 1s": 0.1, "O194 1s": -0.02, "Zr26 3d": 0.1, "O58 1s": 0.06}}, {"charge": "0", "net_spin_moment_mu_B": 0, "Fermi levels at which our DFT code's HSE06 has it lowest of the charges that stayed at the defect, in eV over the valence edge of amorphous ZrO₂ where that layer comes nearest, in a gap of 5.06 eV": [4.47, 5.06], "place": "5.6 Å into the amorphous ZrO₂ from interface 1", "new_bonds_angstrom": {"Zr9–O237": 2.27}, "broken_bonds_angstrom": {"Zr36–O237": 3.18, "O86–Al161": 2.72}, "atoms_with_a_hole": [{"atom": "Zr40", "which": "2.3 Å from the defect's centre", "place": "4.2 Å into the amorphous ZrO₂ from interface 1", "bonds_angstrom": {"O104": 2.037, "O179": 2.098, "O47": 2.2, "O89": 2.234, "O226": 2.254, "O50": 2.352}, "iao_charge": 1.28, "Zr 3d shift, eV": {"HSE06": -1.38, "r²SCAN": -1.11, "PBEsol": -0.87}, "parts_of_PBEsol's_shift_eV": {"initial_state": -0.01, "final_state": -0.86}, "change_eV": {"HSE06": -1.73, "r²SCAN": -1.45, "PBEsol": -1.19}, "parts_of_PBEsol's_change_eV": {"initial_state": -0.36, "final_state": -0.83}}, {"atom": "O114", "which": "5.1 Å from the defect's centre", "place": "5.1 Å into the amorphous ZrO₂ from interface 2", "bonds_angstrom": {"Zr21": 2.146, "Zr1": 2.157, "Zr4": 2.446, "Zr7": 2.678}, "iao_charge": -0.87, "O 1s shift, eV": {"HSE06": -0.18, "r²SCAN": -0.17, "PBEsol": -0.17}, "parts_of_PBEsol's_shift_eV": {"initial_state": 0.05, "final_state": -0.22}, "change_eV": {"HSE06": -0.09, "r²SCAN": -0.09, "PBEsol": -0.08}, "parts_of_PBEsol's_change_eV": {"initial_state": -0.05, "final_state": -0.03}}, {"atom": "O213", "which": "2.8 Å from the defect's centre", "place": "4.2 Å into the amorphous ZrO₂ from interface 1", "bonds_angstrom": {"Zr8": 2.0, "Zr14": 2.086, "Zr6": 2.139}, "bond_angles_degrees": [94, 98, 143], "iao_charge": -0.74, "O 1s shift, eV": {"HSE06": -0.4, "r²SCAN": -0.37, "PBEsol": -0.32}, "parts_of_PBEsol's_shift_eV": {"initial_state": -0.26, "final_state": -0.06}, "change_eV": {"HSE06": -0.11, "r²SCAN": -0.09, "PBEsol": -0.05}, "parts_of_PBEsol's_change_eV": {"initial_state": 0.05, "final_state": -0.1}}, {"atom": "O89", "which": "2.3 Å from the defect's centre", "place": "5.9 Å into the amorphous ZrO₂ from interface 1", "bonds_angstrom": {"Zr28": 2.075, "Zr36": 2.087, "Zr40": 2.234, "Zr31": 2.356}, "iao_charge": -0.76, "O 1s shift, eV": {"HSE06": 0.51, "r²SCAN": 0.49, "PBEsol": 0.54}, "parts_of_PBEsol's_shift_eV": {"initial_state": 0.58, "final_state": -0.04}, "change_eV": {"HSE06": 0.04, "r²SCAN": 0.07, "PBEsol": 0.08}, "parts_of_PBEsol's_change_eV": {"initial_state": 0.21, "final_state": -0.13}}], "near_atoms_angstrom": {"Zr40": [-1.37, 1.04, 1.47], "O89": [-2.31, 0.02, -0.29], "Zr6": [1.86, -1.31, -0.51], "Zr28": [-1.46, -1.04, -1.86], "O57": [0.32, -2.0, -1.75], "O213": [2.32, -0.63, 1.47], "O77": [0.82, -2.7, 0.66], "O111": [-0.63, 2.47, -1.4], "O226": [-0.03, 0.14, 3.04], "O79": [-0.21, 0.17, -3.09], "Zr8": [0.92, -1.65, 2.47], "O104": [-0.44, 2.85, 1.51], "O56": [2.33, 2.38, 0.15], "O179": [-2.67, -0.46, 2.16], "O194": [3.45, 0.09, -0.8], "Zr26": [0.64, 3.5, -0.29], "O58": [-2.4, -2.54, -0.82], "O114": [2.3, -4.37, -1.32]}, "PBEsol's initial-state changes of the near atoms' lines, with no hole, eV": {"Zr40 3d": -0.36, "O89 1s": 0.21, "Zr6 3d": -0.18, "Zr28 3d": -0.14, "O57 1s": 0.19, "O213 1s": 0.05, "O77 1s": -0.06, "O111 1s": 0.05, "O226 1s": 0.05, "O79 1s": -0.03, "Zr8 3d": -0.2, "O104 1s": 0.06, "O56 1s": -0.08, "O179 1s": 0.03, "O194 1s": -0.07, "Zr26 3d": -0.01, "O58 1s": 0.0}}], "agreement_of_the_functionals_on_the_changes": {"margin": 0.1, "all methods": {"on_each_atom's_sign": {"agree": 7, "disagree": 0, "too_close_to_tell": 5}, "on_each_pair's_order": {"agree": 52, "disagree": 0, "too_close_to_tell": 14}}, "r²SCAN against HSE06": {"on_each_atom's_sign": {"agree": 7, "disagree": 0, "too_close_to_tell": 5}, "on_each_pair's_order": {"agree": 53, "disagree": 0, "too_close_to_tell": 13}, "mean_difference": 0.0417, "mean_absolute_difference_as_percent_of_the_mean_size": 16.1, "mean_absolute_difference_in_changes_between_atoms_as_percent_of_their_mean_size": 16.1}, "PBEsol against HSE06": {"on_each_atom's_sign": {"agree": 7, "disagree": 0, "too_close_to_tell": 5}, "on_each_pair's_order": {"agree": 53, "disagree": 0, "too_close_to_tell": 13}, "mean_difference": 0.0758, "mean_absolute_difference_as_percent_of_the_mean_size": 30.0, "mean_absolute_difference_in_changes_between_atoms_as_percent_of_their_mean_size": 30.1}}, "median minutes for one hole on 32 CPUs, with each functional starting from the last one's orbitals": {"PBEsol": 2.8, "r²SCAN": 3.7, "HSE06": 25.3}, "run_times": ["single points of the ground state in VASP, in PBEsol, then r²SCAN, then HSE06, 4 runs (249 to 250 atoms): 2,434 to 5,673 s each on 32 vCPUs (AMD EPYC, Intel Xeon).", "single points with a core hole in VASP, in PBEsol, then r²SCAN, then HSE06, 25 runs (249 to 250 atoms): 1,366 to 3,958 s each on 32 vCPUs (AMD EPYC, Intel Xeon).", "single points with a core hole in VASP, in PBEsol, then r²SCAN (249 atoms): 611 s on 32 vCPUs (Intel Xeon)."]}